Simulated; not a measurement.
{"formula": "BaSrZnAs2", "space_group": "Cmc2_1", "property": "piezoelectric response", "method": {"name": "r²SCAN+rVV10, from the Berry phases and stresses of strained cells, the Born charges and the vibrations at Γ, at 0 K, with the response to a field in r²SCAN", "program": "dft", "known_error": "In our tests of r²SCAN on three crystals like wurtzite, d₃₃ was 2 to 20% from the measured one, and a soft crystal's coefficients, or those whose electrons' and atoms' parts largely cancel, can be much further off."}, "notes": ["The coefficients are the independent ones of one domain, in Voigt's notation, with x along a and y in the plane of a and b. e is for a held strain, and d for a free crystal. Both change sign in the inverted crystal."], "caution": "The crystal's structure or ground state is in some doubt; see the notes after the results.", "structure": {"cell": {"a": 4.407, "b": 17.105, "c": 7.53}, "sites": [["Ba", "4a", 0, 0.2059, 0], ["Sr", "4a", 0, 0.0292, 0.3151], ["Zn", "4a", 0, 0.4111, 0.1651], ["As", "4a", 0, 0.1594, 0.5867], ["As", "4a", 0, 0.4416, 0.5227]], "relaxed_in": "r²SCAN+rVV10", "starting_structure": "a guess, made by putting other elements into another crystal's structure, and relaxing or resizing it with learned potentials"}, "values": {"largest_longitudinal_e_C_per_m2": 1.12, "largest_longitudinal_d_pC_per_N": 37.8, "largest_shear_d_pC_per_N": 51.2, "size_of_hydrostatic_d_pC_per_N": 9.6, "largest_longitudinal_g_mV_m_per_N": 172, "largest_thickness_coupling_k2_percent": 12.7, "largest_shear_thickness_coupling_k2_percent": 21.3, "largest_clamped_film_e31f_C_per_m2": 1.43, "largest_harvesting_figure_GPa": 11.2, "e_C_per_m2": {"e15": 0.14, "e24": 0.42, "e31": 0.16, "e32": 0.73, "e33": -1.12}, "d_pC_per_N": {"d15": 4.1, "d24": 18.5, "d31": 4.5, "d32": 23.7, "d33": -37.8}, "elastic_constants_GPa": {"C11": 98.3, "C12": 32.9, "C13": 28.2, "C22": 78.4, "C23": 33.8, "C33": 54.2, "C44": 22.7, "C55": 34.7, "C66": 39.1}}, "ground_state": {"method": "r²SCAN+rVV10", "program": "dft", "energy_above_hull_meV_per_atom": 0, "magnetic_order": "none"}, "notes_on_the_results": {"notes": ["The longitudinal e is largest in size along c, at −1.12 C/m². Of that, −0.21 comes from the electrons with the atoms held, and −0.91 from the atoms' shifts.", "A plate's most nearly longitudinal thickness vibration has a coupling k² of up to 12.7%, with the plate's normal along c. Along it, the static permittivity with the cell held is 18.0, and the stiffness against stretching is 54 GPa. A shear thickness vibration's k² is up to 21.3%, with the normal along (x, y, z) = (0.00, 0.52, 0.85). Its motion is along (x, y, z) = (0.00, 0.77, −0.63), with an e of 0.84 C/m² in size and a stiffness at zero field of 16.3 GPa. The static permittivity along that normal is 18.0.", "In a film that its substrate holds in the plane, the transverse coefficient e₃₁,f, which is the charge on its faces for a stretch in the plane, is up to 1.43 C/m² in size, with the film's normal along c. With that normal, e₃₁,f is +1.43 C/m² for a stretch along (x, y, z) = (0.00, 1.00, 0.00), against +0.74 for one across that. Of the +1.43, +0.22 comes from the electrons with the atoms held, and +1.21 from the atoms' shifts. The harvesting figure e₃₁,f²/ε is up to 11.2 GPa, with the normal along c, where the film's relative permittivity is 20.6.", "In size, the largest longitudinal d is 37.8 pC/N, along c. The largest voltage coefficient g of a plate with electrodes on its faces, which is d over the free crystal's permittivity, both along its normal, is 172 mV m/N, along c. The largest shear coefficient of any cut is 51.2 pC/N in size, with the field along (x, y, z) = (0.00, 0.54, 0.84), and the shear in a plane that contains the field. The hydrostatic coefficient, which is the polarisation that an equal pressure on all sides gives, is 9.6 pC/N in size. For a field along the polar axis, in whichever sense gives the larger result, the least of the three principal strain coefficients is −23.7 pC/N.", "The remaining notes are on the crystal's structure and ground state.", "At its size, the gap in r²SCAN+rVV10 is typically 20 to 40% too narrow, by our tests, and can be under half the real one."]}, "run_times": {"this_property": ["r²SCAN+rVV10 finite-difference Γ-point phonons with their ground state (10 atoms, 80 k-points): 93 s on 16 vCPUs (AMD EPYC).", "r²SCAN DFPT permittivity and Born charges with their ground state (10 atoms, 80 k-points, 640-point k-mesh for the density and further k-points of its own for the field's response): 2.4 min on 16 vCPUs (AMD EPYC).", "r²SCAN+rVV10 single point with Berry-phase polarisation, 7 runs (10 atoms, 600 k-points): 28 to 46 s each on 16 vCPUs (AMD EPYC), summing to 4.5 min.", "Together these used 2.3 vCPU-hours."]}}